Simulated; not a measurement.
{"formula": "Ba", "space_group": "Im-3m", "property": "sound speeds, the Debye temperature, and rough estimates of the thermal conductivity", "method": {"name": "Christoffel's equation for sound, starting from the crystal as relaxed in BEEF-vdW", "program": "VASP 6.6.1", "run_in": "BEEF-vdW", "by_quantity": ["Debye temperature, longitudinal speed of sound, transverse speed of sound: BEEF-vdW, from the elastic constants"], "in_general": "The elastic constants, from strained cells in the ground state's own method, give the speeds and the Debye temperature. Cahill's model gives the conductivity of a glass, and Slack's formula a rough one for the crystal, with no scattering calculated and the anharmonicity guessed from Poisson's ratio. In our test on 51 measured crystals, with r²SCAN's elastic constants, Slack's was typically off by a factor of 2.6, either way. The ground state's own program gives the stresses. Our own scripts fit the elastic constants to them, and apply the published formulas."}, "structure": {"cell": {"a": 4.998}, "sites": [["Ba", "2a", 0, 0, 0]], "relaxed_in": "BEEF-vdW", "starting_structure": "a measured one from the Crystallography Open Database"}, "values": {"longitudinal_sound_speed_of_a_polycrystal_in_km/s": 2.12, "shear_sound_speed_of_a_polycrystal_in_km/s": 1.25, "Debye_mean_of_the_sound_speeds_in_km/s": 1.32, "highest_sound_speed_in_any_direction_in_km/s": 2.48, "lowest_sound_speed_in_any_direction_in_km/s": 0.8, "acoustic_impedance_of_a_polycrystal_in_MRayl": 7.7, "Debye_temperature_from_the_elastic_constants_in_K": 99, "least_lattice_thermal_conductivity_at_300_K_by_Cahill's_model_in_W/(m_K)": 0.16, "lattice_thermal_conductivity_at_300_K_by_Slack's_formula_in_W/(m_K)": null}, "notes_on_the_results": {"notes": ["Sound, from the elastic constants by VASP's BEEF-vdW: in a polycrystal 2.12 km/s lengthwise and 1.25 in shear, from a bulk modulus of 8.8 GPa, a shear modulus of 5.7 GPa and a density of 3.65 g/cm³. Its acoustic impedance is 7.7 MRayl.", "The three waves' speeds in km/s are 1.80, 1.68 and 1.68 along a. Over all directions they range from 0.80 to 2.48.", "Debye temperature: 99 K, from a mean speed of 1.32 km/s, which is over the single crystal's directions and weights the slowest waves most.", "Cahill's model gives 0.16 W/(m K) at 300 K for the conductivity that its lattice would have as a glass, which is roughly the least that it could have.", "In BEEF-vdW it is a metal, whose electrons carry and scatter heat, so Slack's estimate is left out."]}, "run_times": {"this_calculation": ["The learned potential PET-OMat, finite-difference Hessian to precondition DFT's relaxation, 2 runs (1 atom): 1 s each on 4 vCPUs (AMD EPYC).", "VASP, BEEF-vdW relaxation in a fixed cell for the elastic constants, 2 runs (1 atom, 19×19×19 k-mesh, 1 step): 86 s to 1.8 min each on 16 vCPUs.", "Together these used 51 vCPU-minutes."]}}